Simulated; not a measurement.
{"formula": "Na2Mg(CO3)2", "space_group": "R-3", "property": "the elastic constants, and the bulk, shear and Young's moduli, in HSE06", "method": {"name": "small strains in HSE06, starting from the crystal as relaxed in HSE06", "program": "dft", "run_in": "HSE06", "as_run": ["The DFT code strained the relaxed crystal in HSE06. Its stresses are corrected for a coarse k-mesh by runs of r²SCAN."], "by_quantity": ["bulk modulus: HSE06, Hill's mean"], "in_general": "The crystal is relaxed in HSE06, with D3 dispersion if its ground state is in HSE06+D3 or has layers, chains or molecules, and strained slightly along each independent direction, in its magnetic order. Each cell's atoms are relaxed on a coarse k-mesh, and r²SCAN's change of stress on a fine one corrects for that, except in magnetic, correlated or nearly gapless insulators. The moduli are Hill's means at 0 K. The DFT code relaxes the crystal and each strained cell's atoms, and gives the stresses. Our own scripts combine them and fit the constants."}, "notes": ["The DFT code strained the relaxed crystal in HSE06. Its stresses are corrected for a coarse k-mesh by runs of r²SCAN."], "caution": "Some of these results are doubtful; see the notes after them.", "structure": {"cell": {"a": 4.933, "c": 16.475}, "sites": [["Na", "6c", 0, 0, 0.1991], ["Mg", "3a", 0, 0, 0], ["C", "6c", 0, 0, 0.4092], ["O", "18f", 0.0448, 0.4521, 0.2562]], "relaxed_in": "HSE06", "starting_structure": "a measured one from the Crystallography Open Database"}, "values": {"bulk_modulus_in_HSE06_in_GPa": 69, "shear_modulus_in_HSE06_in_GPa": 38, "Young's_modulus_in_HSE06_in_GPa": 97}, "notes_on_the_results": {"notes": ["Elastic constants in GPa (atoms relaxed under strains of about 1%, x along a and y in the plane of a and b): C₁₁ = 177, C₁₂ = 46.3, C₁₃ = 26.4, C₃₃ = 98.2, C₄₄ = 21.7, C₁₄ = −12.1, C₁₅ = 4.7.", "A polycrystal, by Hill's mean: bulk modulus 68.8 GPa, shear modulus 38.3 GPa, Young's modulus 96.8 GPa, Poisson's ratio 0.27. The crystal is so anisotropic that the mean is only a rough guide, since Reuss's and Voigt's bounds put the shear modulus between 31.2 and 45.3 GPa.", "Held at HSE06's lattice and not its own, and with its atoms relaxed, r²SCAN gives a bulk modulus of 69.6 GPa and a shear modulus of 39.5 GPa."]}, "run_times": {"this_calculation": ["r²SCAN relaxation in a fixed cell for the elastic constants, 5 runs (11 atoms, 196 k-points): from 6 s to 18 s (both of those: 6 steps) on 16 vCPUs (AMD EPYC), summing to 60 s.", "HSE06 relaxation in a fixed cell for the elastic constants, 4 runs (11 atoms, 25 k-points): from 7 s to 11 s (both of those: 5 steps) on 16 vCPUs (AMD EPYC), summing to 37 s.", "r²SCAN single point for the elastic constants, 8 runs (11 atoms): from 5 s (25 k-points) to 12 s (196 k-points) on 4 vCPUs (Intel Xeon), summing to 69 s.", "Together these used 30 vCPU-minutes."]}}